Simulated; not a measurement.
{"formula": "AgInS2", "space_group": "I-42d", "property": "point defect", "of": {"defect": "Mg on In's site"}, "method": {"name": "r²SCAN supercell at one k-point, searched from several starting structures in PBEsol, corrected for its size, and set against HSE06's band edges", "program": "VASP 6.6.1, with our DFT code for the band edges and the permittivity, and pydefect 0.10.1 for the correction", "known_error": "Twenty-four acceptors' levels were 0.26 eV from measured ones on average, and mostly too deep; formation energies were 0.5 eV off for Schottky and Frenkel pairs, nearly all in halides, and a like calculation of neutral oxygen vacancies was 0.8 eV off."}, "notes": ["Charges from +1 to −1 were calculated, in a supercell of 48 atoms whose images lie 10.9 Å apart. There, at one mean-value k-point, away from Γ, VASP relaxed eleven defect structures with PBEsol, and then, with r²SCAN, the best at each charge that the defect held. A relaxation stops, often at its first step in the second functional, once it is predicted to gain under 4 meV more in the first or 8 meV in the second, and that gain is counted. One that runs out of steps may have up to 50 meV left. The size correction (after Kumagai and Oba) uses a static permittivity of 9.5 to 10.1 by axis.", "Only the nearest neighbours are listed, so longer bonds may be left out.", "The remaining notes are on the crystal's structure and ground state.", "r²SCAN puts Cu's and Ag's filled d levels too high, so such a compound's gap is typically 0.6 to 1.1 eV too narrow, and can close."], "caution": "Some of these results are doubtful; see the notes after them.", "structure": {"cell": {"a": 5.897, "c": 11.328}, "sites": [["Ag", "4a", 0, 0, 0], ["In", "4b", 0, 0, 0.5], ["S", "8d", 0.2618, 0.25, 0.125]], "relaxed_in": "r²SCAN", "starting_structure": "a measured one from the Crystallography Open Database"}, "values": {"stable_charges": null, "transition_levels": null, "formation_energy_with_fermi_level_at_valence_band_top_eV": null, "formation_energy_with_fermi_level_in_mid_gap_eV": null}, "ground_state": {"method": "r²SCAN", "program": "our DFT code", "energy_above_hull_meV_per_atom": 0, "magnetic_order": "none"}, "notes_on_the_results": {"notes": ["The band edges are HSE06's, by our DFT code, 1.5 eV apart. Aligned by the mean electrostatic potential, HSE06's valence-band top lies 0.47 eV below r²SCAN's, and its conduction-band bottom 0.18 eV above r²SCAN's, whose gap is 0.81 eV with the supercell's settings. Unless it is said below, a deep level stays put while those edges move, so its depth changes by that edge's shift.", "The defect's levels aren't settled, since at a charge of 0 the whole cell rearranged. Started from the same rearrangement, the perfect supercell gains nothing that matters in PBEsol, so the rearrangement is the defect's own, and reaches too far for this cell.", "The study goes on without counting those runs of the defect, so none of the numbers below is settled. That leaves no calculated state at a charge of 0, though one there may be stable. It may lie far lower, so any formation energy below may be far too high, and any charge beyond those that were calculated is a guess. As the Fermi level rises through the gap, the defect's charge goes from 0 to −1. (0/−1) isn't settled: at a charge of 0, a state that holds its hole may be missing. Whatever that state's energy, the charges +1 and −1 cross 0.00 eV above the valence-band top and 1.46 eV below the conduction-band bottom, so the acceptor level is at least that deep. It isn't known whether the defect can turn positive.", "At a charge of −1, it has 4 S at 2.42 Å, where In had 4 S at 2.48 Å.", "Formation energy, not settled: 0.46 eV with the Fermi level in mid-gap (1.11 eV or less at the valence-band top and −0.28 eV at the conduction-band bottom), under the conditions of growth that favour the defect most, with chemical potentials, counted from the elements at 0 K, of −3.32 eV for Mg and −2.06 eV for In, in equilibrium with solid Ag₂S from the Materials Project, solid AgS₂ (structure by analogy) and solid MgS from the Materials Project. Where the energy is below zero, the defect would form until it had moved the Fermi level.", "At a charge of 0 at least one starting structure didn't settle, or rearranged the whole cell, and is left out.", "These further numbers aren't settled. With a calculated band mass of 0.54 free-electron masses, a hydrogen-like model would bind the hole at a charge of 0 by roughly 0.078 eV."]}, "run_times": {"this_property": ["Our DFT code, r²SCAN single point (8 atoms, 75 k-points): 8 s on 4 vCPUs (Intel Xeon).", "Our DFT code, HSE06 single point with band energies (8 atoms, 75 k-points, bands at 2 k-points): 42 s on 16 vCPUs (AMD EPYC).", "Our DFT code, r²SCAN single point with band energies (8 atoms, 5×5×5 k-mesh, bands at 4 k-points): 10 s on 4 vCPUs (AMD EPYC).", "Our DFT code, r²SCAN DFPT Γ-point phonons, permittivity and Born charges with their ground state (8 atoms, 147 k-points, further k-points of its own for the field's response): 46 s on 16 vCPUs (Intel Xeon).", "pydefect, finite-size charge corrections, 9 runs: 2 to 3 s each on 4 vCPUs, summing to 19 s.", "Its runs, timed or not, include those on the perfect crystal, and any on an element, but not those behind its hull of competing phases."]}}